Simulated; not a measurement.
{"fragment": "MoOI3", "formula": "MoOI3", "face": "Mo(110)", "about": "Part of a network of reactions for the thermal atomic layer deposition of Mo on itself. The slab was cut from the crystal at rev-vdW-DF2's lattice (a = 3.149 Å), and is 6.7 Å thick, with its lowest 50% of atoms held. In rev-vdW-DF2's tests of this slab with Cl, CO and an adatom, a finer k-mesh than the energies' moved an energy of adsorption by up to 0.03 eV (1.5%), a wider cell (where the site was the same) by 0.02 eV (0.8%), and more held layers by 0.02 eV (0.9%), where the percentages are of those energies' mean size. ", "method": "Plane-wave PAW DFT. rev-vdW-DF2 made the structures and vibrations, from starts that learned potentials proposed, and r²SCAN+rVV10, optB88-vdW and RPBE are single points on those structures. optB88-vdW is close kin to rev-vdW-DF2, so their agreement shows little, and RPBE has no dispersion, so it binds large fragments too weakly. A star marks what is adsorbed. Each fragment is alone in its cell on a clean face, where a film that grows is crowded and rough. Energies are electronic, with no zero-point energy unless they say so. The slab is Mo64, with its lowest 32 atoms held, in a cell of 1.12 nm² by 22.5 Å, with a dipole correction. Its k-mesh is 2×2 shifted for structures and 3×3 for energies, which are extrapolated from a Gaussian smearing of 0.2 eV. Each energy had a search for lower electronic states. rev-vdW-DF2's also tested for a magnet, and the other methods have spin only where it found one. Free molecules and solids were relaxed in rev-vdW-DF2 too, in cells and meshes of their own, and each method has one cutoff for them and the slab. Atoms count as bonded within 1.22 times the sum of their covalent radii plus 0.1 Å, and hollows of different stacking aren't told apart. Wavenumbers are with the slab held still, so by the reduced mass the stretch of a bond to one of its atoms is too low, by up to about half where that atom is much the lighter.", "search": "The learned potential PET-MAD relaxed 112 starts, which were made by docking it at random sites. It then tried 96 changes to the lowest. Another learned potential relaxed 144 more starts. DFT relaxed 5 of the proposed structures.", "known_errors": ["Against 9 binding energies of H, O and small molecules on Ru, Rh and Ir, derived from measurements, the mean absolute error was 0.33 eV (29% of the mean size) in rev-vdW-DF2, 0.49 (43%) in r²SCAN+rVV10, 0.33 (29%) in optB88-vdW and 0.29 (25%) in RPBE. In rev-vdW-DF2, all of them were too strong. RPBE's error is mostly that of NH₃ and two alkanes, which it binds too weakly or not at all. In rev-vdW-DF2, 7 differences between them of over 0.2 eV (0.61 on average) were 25% off, and 100% had the right sign. So rev-vdW-DF2 missed our pass mark (0.2 eV and 25%, with differences under 50% off and 85% right in sign). Trends between faces are barely tested. No measured case had a halogen, a precursor or a large ligand, or was on Mo or a compound.", "In all 26 whole reactions that were checked against tabulated enthalpies (of metal halides, carbonyls and RuO₄), all four methods put the way from the gaseous precursor to the film too far uphill, by a mean 1.6 to 1.9 eV a molecule (47% to 57% of the mean size). Their spread doesn't show this error, and how it's shared among the steps is unknown.", "A random 75 early fragments were searched again, about three times as hard and from another seed. In rev-vdW-DF2 that found a state over 0.1 eV lower (3% of a mean formation energy) in 6 of them, by at most 0.8 eV. The larger ones among them had had about 50 to 65 starts on PET-MAD, where later ones have 112."], "first_starts_that_became_something_else_on_PET-MAD": {"MoOI* + 2 I*": 43, "MoOI2* + I*": 42, "MoI2* + I* + O*": 3, "MoO* + 3 I*": 1, "others": 1}, "adsorption_energy_eV": {"reaction": "MoOI3(g) → MoOI3*", "unpaired_electrons_in_the_gas": 1, "rev-vdW-DF2": -6.97, "r²SCAN+rVV10": -7.53, "optB88-vdW": -6.79, "RPBE": -4.58, "range": "2.95 eV, 46% of their mean size (0.74 eV without RPBE)", "signs": "agree"}, "formation_energy_eV": {"reaction": "Mo(solid) + 3 HI(g) + H2O(g) → MoOI3* + 2.5 H2(g)", "rev-vdW-DF2": -7.71, "r²SCAN+rVV10": -8.35, "optB88-vdW": -7.86, "RPBE": -5.54, "range": "2.81 eV, 38% of their mean size (0.64 eV without RPBE)", "signs": "agree"}, "desorption": {"about": "Whole, by detailed balance with an ideal gas, assuming that every collision sticks with no barrier, on 15 sites a nm². It may react sooner. The adsorbate's atoms vibrate harmonically on a rigid slab, with imaginary modes and those under 50 cm⁻¹ raised to that, which understates the entropy of what is loosely bound.", "°C": [200, 300, 400], "rev-vdW-DF2_zero_point_change_on_adsorbing_eV": 0.01, "free_energy_of_adsorption_at_10_Pa_eV": {"rev-vdW-DF2": [-5.42, -5.11, -4.8], "r²SCAN+rVV10": [-5.97, -5.66, -5.35], "optB88-vdW": [-5.24, -4.93, -4.62], "RPBE": [-3.03, -2.72, -2.41]}, "log10_rate_constant_per_s": {"rev-vdW-DF2": [-54.2, -41.4, -32.4], "r²SCAN+rVV10": [-60.1, -46.3, -36.6], "optB88-vdW": [-52.3, -39.8, -31.1], "RPBE": [-28.7, -20.4, -14.5], "range": [31.4, 25.9, 22.1], "range_without_RPBE": [7.8, 6.5, 5.5]}}, "in_rev-vdW-DF2": {"bonded": "Mo to 4 Mo; I to 3 Mo (×3); O to 3 Mo", "bonds_to_the_slab_Å": {"Mo1–Mo(s)": [2.42, 2.45, 2.81, 3.46], "I2–Mo(s)": [2.83, 2.91, 2.93], "I3–Mo(s)": [2.86, 2.9, 3.39], "I4–Mo(s)": [2.84, 2.9, 3.05], "O5–Mo(s)": [2.06, 2.17, 2.18]}, "own_bonds_Å": {"Mo1–I2": 3.15, "Mo1–I3": 2.82, "Mo1–I4": 3.12, "Mo1–O5": 2.25}, "bader_charge_e": -1.85, "bader_charges_e": {"Mo1": 0.47, "I2": -0.4, "I3": -0.42, "I4": -0.38, "O5": -1.13}, "work_function_eV": {"clean": 4.84, "with_it": 4.12}, "d_band_centre_of_the_bonded_atoms_when_clean_eV": -0.21, "largest_move_of_a_slab_atom_Å": 0.16, "wavenumbers_cm-1": "41 52 63 63 66 68 99 105 110 137 152 214 317 364 422", "poses_and_their_eV_above_it_on_the_structures_mesh": [["Mo to 4 Mo; I to 3 Mo (×3); O to 3 Mo", 0.0], ["Mo to 4 Mo; I to 2 Mo; I to 3 Mo (×2); O to 3 Mo", 0.04], ["Mo to 3 Mo; I to 3 Mo (×3); O to 3 Mo", 0.38]], "structure_Å": "Mo1 0.00 0.00 1.91; I2 2.84 1.29 2.39; I3 0.91 -2.58 2.56; I4 -3.01 -0.63 2.44; O5 -0.95 1.97 1.37; Mo(s) 1.42 0.37 -0.01; Mo(s) 0.37 2.93 0.11; Mo(s) -0.51 -2.11 0.12; Mo(s) -1.49 0.39 0.00; Mo(s) 4.15 0.32 0.07; Mo(s) 3.08 2.96 0.02; Mo(s) 2.32 -2.27 0.04; Mo(s) 0.45 -4.78 0.02; Mo(s) -3.18 -2.23 0.02; Mo(s) -4.20 0.40 0.07; Mo(s) -2.38 2.98 0.07"}, "doubts": ["Some of these results are doubtful; see the notes after them."], "notes_on_the_results": {"doubts": ["In DFT 2 of its 5 starts didn't stay whole, and the lowest of those became MoOI2* + I*, so this minimum may be a high and short-lived one, whose energy is no guide to how strongly the face binds it."]}, "run_times": ["a search for a fragment's poses with the learned potential PET-MAD (69 atoms): 426 s on 16 vCPUs (AMD EPYC).", "relaxations with a learned potential, and not DFT (69 atoms): 22 s on one shared H100.", "rev-vdW-DF2 relaxation of a slab, 6 runs (64 to 69 atoms): 29 to 194 s each on 16 vCPUs (AMD EPYC).", "rev-vdW-DF2 single point on a slab, with a search for lower electronic states, 4 runs (64 to 69 atoms): 19 to 351 s each on 16 vCPUs (AMD EPYC).", "r²SCAN+rVV10 single point on a slab, with a search for lower electronic states, 2 runs (64 to 69 atoms): 123 to 161 s each on 16 vCPUs (AMD EPYC).", "optB88-vdW single point on a slab, with a search for lower electronic states, 2 runs (64 to 69 atoms): 37 to 67 s each on 16 vCPUs (AMD EPYC).", "RPBE single point on a slab, with a search for lower electronic states, 2 runs (64 to 69 atoms): 32 to 41 s each on 16 vCPUs (AMD EPYC).", "rev-vdW-DF2 force constants of an adsorbate by finite differences in the DFT code (69 atoms): 399 s on 16 vCPUs (AMD EPYC)."]}